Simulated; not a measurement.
{"formula": "Li2B6O9F2", "space_group": "Cc", "property": "large polarons", "method": {"name": "r²SCAN, by Fröhlich's model and Feynman's solution of it, from the band masses, the Born charges and the vibrations at Γ", "program": "dft", "known_error": "In our tests on six simple semiconductors and halides, the electrons' coupling lay within 20% of the value that follows from measurements in five (listed by Devreese, arXiv:cond-mat/0004497) and was half of it in CuCl (whose measured phonon we took from memory), and holes, edges of d or f bands and compounds of Pb, Bi or Po weren't tested."}, "notes": ["Masses are in electron masses, at the polar phonons' energy from each band edge, and α is the Fröhlich coupling. The model leaves out short-range forces, which can trap a carrier whatever its α.", "Here k is in the reciprocal vectors of the cell that is given.", "The remaining notes are on the crystal's structure and ground state.", "The gap in r²SCAN is typically 20 to 30% too narrow, by our tests."], "structure": {"cell": {"a": 4.817, "b": 16.19, "c": 10.027, "beta": 91.91}, "sites": [["Li", "4a", 0, 0.036, 0], ["Li", "4a", 0.0807, 0.2545, 0.17], ["B", "4a", -0.007, 0.0951, 0.707], ["B", "4a", 0.039, 0.3683, 0.6027], ["B", "4a", 0.2295, 0.2573, 0.4608], ["B", "4a", 0.245, 0.4663, 0.765], ["B", "4a", 0.3429, 0.1634, 0.8754], ["B", "4a", 0.4835, 0.148, 0.3419], ["O", "4a", 0.0235, 0.269, 0.3651], ["O", "4a", 0.1549, 0.4178, 0.868], ["O", "4a", 0.1813, 0.153, 0.7664], ["O", "4a", 0.192, 0.4442, 0.6355], ["O", "4a", 0.2514, 0.3057, 0.5701], ["O", "4a", 0.342, 0.1174, 0.9892], ["O", "4a", 0.3822, 0.1636, 0.2157], ["O", "4a", 0.3951, 0.4656, 0.3027], ["O", "4a", 0.4248, 0.1974, 0.4483], ["F", "4a", 0.1241, 0.054, 0.6004], ["F", "4a", 0.2654, 0.3597, 0.1516]], "relaxed_in": "r²SCAN", "starting_structure": "a calculated one from the Materials Project"}, "values": {"electron_frohlich_coupling": 2.59, "electron_polaron_binding_meV": 228, "electron_polaron_mass_m_e": 1.1, "hole_frohlich_coupling": 9.96, "hole_polaron_binding_meV": null, "hole_polaron_mass_m_e": null, "mean_longitudinal_polar_phonon_meV": 84}, "ground_state": {"method": "r²SCAN", "program": "dft", "energy_above_hull_meV_per_atom": 0, "magnetic_order": "none"}, "notes_on_the_results": {"notes": ["ε∞ is 2.26 and ε₀ is 4.73, and 1/ε∞ − 1/ε₀, as a mean over directions, is 0.231. The longitudinal polar modes that screen most lie between 32 and 185 meV. One mean stands for them only roughly.", "Electrons, at Γ: the conductivity mass is 0.67, and α uses ⟨√m⟩² = 0.66. Summed over the polar modes, α is 2.59, and with a mean phonon of 85 meV the length √(ħ/2mω) is 8.2 Å. The polaron is bound by 228 meV, and its mass is 1.1.", "Holes, at a point near k = (0.44, 0.03, 0.44): the conductivity mass is 9.3, and α uses ⟨√m⟩² = 9.7. Summed over the polar modes, α is 9.96, and with a mean phonon of 85 meV the length √(ħ/2mω) is 2.2 Å. The polaron is bound by 1140 meV, and its mass is 1800. With the band's anisotropy, the coupling adds to the polaron's mass, to first order, as α = 13.98 would in a round band. By direction and band, the masses run from about 2.9 to 46 or more, so one mass stands for them only roughly. The polaron's binding and mass count as no value, since so strongly coupled a carrier may well trap itself and hop, which a large polaron's model doesn't describe. Many carriers would lie further from the edge than the band was followed, so the conductivity mass and the polaron's mass are rough.", "Each band within 0.12 eV of an edge is calculated out to 0.4 Å⁻¹ from it, and interpolated smoothly between the calculated directions. The conductivity mass is from the carriers' mean squared speed in those bands, by Boltzmann's weights. Their kT is set to two fifths of the phonons' energy, so that a parabolic band's current would be carried at that energy.", "For the coupling and the range of masses, a band is taken as a parabola in each direction, which understates α and the polaron's mass where it flattens further out. Where it doesn't reach the phonons' energy, the parabola is fitted where it comes nearest to that, and is rough. In the coupling, a split-off band counts by its Boltzmann factor at 300 K, or is left out if it's over 0.04 eV away and flat in some direction. A polaron's mass is the conductivity mass times the factor that Feynman's whole solution gives for the ellipsoid that best fits its band."]}, "run_times": {"this_property": ["r²SCAN DFPT Γ-point phonons, permittivity and Born charges with their ground state (38 atoms, 30 k-points, further k-points of its own for the field's response): 99 s on 16 vCPUs (AMD EPYC).", "r²SCAN single point with band energies, 2 runs (38 atoms, 30 k-points): 65 s (bands at 393 k-points) and 71 s (bands at 105 k-points) on 16 vCPUs.", "r²SCAN single point with band energies (38 atoms, 30 k-points, bands at 1 k-point): 22 s on 4 vCPUs (Intel Xeon).", "Together these used 64 vCPU-minutes."]}}